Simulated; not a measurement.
{"formula": "Cr2AlC", "space_group": "P6_3/mmc", "property": "relaxed structure and ground state", "method": {"name": "AM05", "program": "VASP 6.6.1", "in_general": "The crystal is relaxed with density functional theory in VASP, a plane-wave PAW code, using AM05, a GGA functional, with spin. DFT starts from a learned potential's guess (PET-MAD or PET-OMat) where that lies near the starting structure, and from the starting structure too where the guess goes far. A few collinear magnetic orders are tried wherever a moment survives, and the relaxation keeps the starting symmetry unless such an order lowers it. All this is at 0 K, for perfectly ordered crystals, without zero-point energy, spin–orbit coupling, a Hubbard U or long-range dispersion forces. VASP gives the energies, forces and stresses, and our own optimiser moves the atoms and the cell, with the stress corrected for the finite cutoff."}, "structure": {"cell": {"a": 2.806, "c": 12.611}, "sites": [["Cr", "4f", "1/3", "2/3", 0.5844], ["Al", "2c", "1/3", "2/3", 0.25], ["C", "2a", 0, 0, 0]], "relaxed_in": "AM05", "starting_structure": "a calculated one from the Materials Project", "before_relaxation": {"space_group": "P6_3/mmc", "cell": {"a": 2.825, "c": 12.601}, "sites": [["Cr", "4f", "1/3", "2/3", 0.5851], ["Al", "2c", "1/3", "2/3", 0.25], ["C", "2a", 0, 0, 0]]}}, "values": {"volume_Å3_per_atom": 10.75, "density_g_per_cm3": 5.52, "band_gap_eV": 0.0, "magnetic_order": "none"}, "notes_on_the_results": {"notes": ["Relaxed Cr₂AlC: space group P6_3/mmc, 8 atoms in the primitive cell, 10.75 Å³ per atom, 5.52 g/cm³", "Neighbours: Cr has 3 C at 1.94 Å, 3 Al at 2.64 Å and 9 Cr (3 at 2.68 and 6 at 2.81 Å). Al has 6 Cr at 2.64 Å and 6 Al at 2.81 Å [anticuboctahedron]. C has 6 Cr at 1.94 Å [CCr₆ octahedron].", "Elemental C couldn't be calculated in AM05, so there is no formation energy.", "Magnetism: no moments. No lower state came from starting with parallel or opposed spins.", "Band gap (AM05): none, so it is a metal. The density of states at the Fermi level, averaged over about 0.1 eV, is 0.72 per eV per atom."]}, "run_times": {"this_calculation": ["VASP, AM05 single point, 13 runs (8 atoms): from 24 s (363 k-points, light settings) to 2.0 min (432 k-points, spin-polarised, light settings) on 16 vCPUs, summing to 11 min.", "VASP, AM05 single point, 5 runs (16 atoms, 216 k-points, spin-polarised, light settings): 1.8 to 9.6 min each on 32 vCPUs, summing to 20 min.", "The learned potential PET-OMat, finite-difference Hessian to precondition DFT's relaxation, 5 runs: from 10 s to 13 s (both of those: 8 atoms) on 4 vCPUs (Intel Xeon), summing to 57 s.", "VASP, AM05 relaxation, 3 runs (8 atoms): from 79 s (363 k-points, 4 steps) to 6.5 min (300 k-points, spin-polarised, 6 steps) on 16 vCPUs, summing to 12 min.", "VASP, AM05 relaxation, 2 runs (16 atoms, 100 k-points, spin-polarised, 8 steps): 11 to 17 min each on 32 vCPUs.", "VASP, AM05 single point with band energies (8 atoms, 784 k-points, bands at 144 k-points): 1.9 min on 16 vCPUs (AMD EPYC).", "Together these used 32 vCPU-hours."]}}